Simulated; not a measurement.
{"formula": "CsDy(SeO4)2", "space_group": "P-3", "property": "band gap", "method": {"name": "HSE06, without phonons or spin–orbit coupling", "program": "our DFT code"}, "notes": ["Real 4f levels can lie within the gap, and absorb light below it.", "The remaining notes are on the crystal's structure and ground state.", "Dy is calculated as trivalent, with its 4f electrons held in the core, so their moment and levels are left out. Its PAW file is pslibrary's, regenerated with an added f projector that was set by agreement with VASP."], "values": {"band_gap_eV": 6.24, "gap_type": "direct", "valence_top_at": "Γ", "conduction_bottom_at": "Γ", "least_direct_gap_eV": 6.24}, "structure": {"cell": {"a": 5.455, "c": 8.937}, "sites": [["Cs", "1a", 0, 0, 0], ["Dy", "1b", 0, 0, 0.5], ["Se", "2d", "1/3", "2/3", 0.2829], ["O", "2d", "1/3", "2/3", 0.1021], ["O", "6g", 0.0827, 0.3591, 0.3475]], "relaxed_in": "r²SCAN", "starting_structure": "a calculated one from the Alexandria database"}, "ground_state": {"method": "r²SCAN", "program": "our DFT code", "energy_above_hull_meV_per_atom": 0, "band_gap_eV": 4.97, "magnetic_order_without_4f_moments": "none"}, "notes_on_the_results": {"on_the_method": {"known_error": "In our tests on 19 crystals other than halides to which it gave over 6 eV, HSE06 missed the measured gap, mostly an edge of absorption, by 0.65 eV on average, and was usually too narrow."}}, "run_times": {"this_property": ["Our DFT code, HSE06 single point (12 atoms, 24 k-points): 44 s on 16 vCPUs (Intel Xeon)."]}}